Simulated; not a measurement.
{"title": "A matched pair for the selective deposition of HfO₂: HfCl₄, with BuSH as the inhibitor, on Co(0001) and on SiO₂", "precursor": "HfCl₄ [hafnium tetrachloride]", "inhibitor": "BuSH [butanethiol]", "co-reactant": "H₂O [water]", "series": ["Selective deposition: HfCl₄ [hafnium tetrachloride], after BuSH [butanethiol], on two surfaces. The first is each member in turn, and the second is amorphous SiO₂ with 4.1 OH per nm²", "Selective deposition: each precursor, after BuSH [butanethiol], on two surfaces. The first is bare Co(0001), and the second is amorphous SiO₂ with 4.1 OH per nm²", "Selective deposition: HfCl₄ [hafnium tetrachloride], after each inhibitor, on two surfaces. The first is bare Co(0001), and the second is amorphous SiO₂ with 4.1 OH per nm²"], "method": "Plane-wave PAW DFT, on periodic slabs. Learned potentials quenched any glass and proposed the poses and paths, and r²SCAN+rVV10 refined the lowest, so it gives the structures, bond lengths and charges. The other functionals' energies are single points on those structures, with hybrids only where the slab has a gap. A lower pose or path may exist, and only a few sorts of first reaction were searched. On a layer those were up to three sorts at what is left of the surface, and one attack on the inhibitor.", "known_errors": "Such calculations failed our test of whether they predict a measured selectivity. A kinetic rule, which we fixed beforehand, turned their energies into a call of growth on one surface, on the other, or with no selectivity. It was right for 22 of 50 published cases (44%), where always saying “no selectivity” is right for 25. Of the 25 selective cases it got 6 and had 3 backwards, and it called 9 of the other 25 selective. Where all the functionals agreed it was right for 19 of 38. On 24 further cases it got 11, as does that same guess. This tests the slabs, the energies and that rule together, and says nothing of any one energy's accuracy. The simpler comparisons of rates that are given here weren't tested themselves, and neither they nor the methods' agreement should be read as a forecast of whether or where a film grows. Each surface is one small, ideal patch, which is taken to stay as it is. A rate is that of the most reactive site that was found, however scarce, so a face with few such sites can seem as reactive as one with many. Steps, grain boundaries, dirt, later reactions, the precursor's decomposition in the gas and the growth of nuclei are left out, so a ratio of first steps' rates isn't a film's selectivity. This method's transition states missed our check against measurements: r²SCAN+rVV10 put 18 of 19, mostly of small molecules on silicon and metals, lower against the gas than experiments do, and was off by 0.38 eV on average (76% of their mean size, or 3.7 decades in a rate at 250 °C), and rev-vdW-DF2 by 0.30 eV (59%). A second check judged r²SCAN+rVV10's mean errors by pass marks that we fixed beforehand. Its measurements are mostly of small molecules, and its desorptions mostly of weakly bound ones, near 200 K. The 55 free-energy barriers to desorption from metals were 22% off, mostly too high, which passes, but is no better than guessing one value for all (rev-vdW-DF2 was 30% off, mostly too low, and misses). Without Au and Ag r²SCAN+rVV10's error is 32%, which would miss. The 31 on bare oxides and graphite were 18% off, which passes (rev-vdW-DF2 was 29% off, and misses). The 20 prefactors of desorption were 1.5 decades off, mostly too high, which only just passes, but is no better than guessing one value for all. The 16 free-energy barriers to a first reaction on metals were 26% off, mostly too low, which misses (rev-vdW-DF2 was 26% off, mostly too low, and misses). The 14 free-energy barriers to a layer's decomposition on metals were 51% off, mostly too high, which misses, and is no better than guessing one value for all (rev-vdW-DF2 was 50% off, and misses). The worst was four times too high, in a perfect layer that left its fragments no free site, and 3 more layers gave no value. The 10 chances that a precursor reacts at a collision were 4.2 decades off, too high in 8, which misses, and is no better than guessing one value for all (rev-vdW-DF2 was 4.0 decades off, too high in 8, and misses). About half of those references are our estimates from the dose that saturates a face, whereas the calculation is for its best site. The 12 chances that H₂ or CH₄ reacts at a collision with a metal were 1.6 decades off, too high in 12, which passes (rev-vdW-DF2 was 1.0 decades off, too high in 10, and passes). The 43 full layers' densities were 27% off, which misses. On metals the outcome was right for 42 of 43 molecules that react on heating, and 18 of 27 that leave whole, which misses. Another 5 of its slowest cases hadn't ended. No rate was checked for a precursor of Mo, Ru or Hf, on a native oxide, or for any precursor on a layer. The SiO₂ slab isn't in its lowest form. The values here count from the slab as it was prepared, unless they say otherwise.", "definitions": "Energies are electronic ones, in eV, with no zero-point term. A binding energy, a top and a reaction energy count from the surface and the molecule apart, and are negative where they lie lower. A reaction's top is its highest saddle, or what stands in for one, and its products may lie higher still. Its barrier is that top above the whole molecule's bound state, as it's given. No barrier was searched between that state and the gas or a path's start, so the desorption barrier is taken as the binding's size. A reaction's values are those of the site where its path was followed, and its product may lie lower at another. A table of the fastest reaction's rates takes each method's own fastest at each temperature. But on a layer each reaction's way in from the gas was followed too, and gives the top where it's the harder step. A layer's loss counts from the intact layer, with any co-reactant apart. It's that of one of the better-held molecules, so a weaker one may go sooner, and the last ones later. A method that has no value for it is given r²SCAN+rVV10's in the fates. Those and the uptakes are a freshly dosed layer's, before any co-reactant. A star marks what is bound to the surface, and ·H a molecule or ligand that has taken up a hydrogen.", "rates": {"about": "Rates are by transition-state theory, from each named method's energies on r²SCAN+rVV10's structures, with a value for each temperature. The spread is the range of the methods' logarithms. rev-vdW-DF2 and optB88-vdW are close kin, so their agreement shows little. Gases are ideal, with their translation, rigid rotation, symmetry number and spin. Calculated vibrations are r²SCAN+rVV10's harmonic ones, of the whole molecule and of the surface's light atoms that it engages. A small imaginary one counts as real, and any under 50 cm⁻¹ is raised to that. Vibrations from the clean face are r²SCAN+rVV10's harmonic ones for the same sort of state without the inhibitor, so they leave out any entropy that crowding takes. Estimated vibrations come from a rule of ours, which turns a gas's rigid motions into soft vibrations and is fitted to calculated ones, so their prefactors are only typical ones. On 919 calculated states, most of them outside that fit, it misses the free energy's thermal part by 12% on average (about 13-fold in a rate at 280 °C), and by far more with bulky ligands, so it's shifted to match a like calculated state where there is one. Every site is taken to cover 0.2 nm², to match the calculated one, to ignore its neighbours and to trap each molecule that strikes it while it's empty. Desorption follows from that by detailed balance. “At once” marks a constant over kT/h, about 10¹³ s⁻¹, where this theory fails and no spread is given. A reaction's rate is how fast an unreacted site is converted for good, if that were its only reaction. A product can fall back until its by-product leaves, or until a further step uses it up, which is assumed to take a second. Only the time that a site spends unreacted is counted, so a rate can exceed that step's. A layer's group that leaves as a molecule counts as lost only once it's in the gas. An H atom that splits off an arriving molecule on a metal is assumed not to return. The rate includes the wait for a molecule, so it can't exceed the collisions, and methods that all reach that limit may still differ on the barrier. Tunnelling, other conformers and a weakly bound molecule's free gliding are left out, so the spread isn't the whole error. These are single steps on an ideal face, and not rates of growth.", "celsius": [150, 250, 350], "pressures_Pa": {"precursor": 10, "inhibitor": 100, "co-reactant": 100}}, "surfaces": {"Co(0001)": {"is": "bare Co(0001)", "work_function_eV": {"r²SCAN+rVV10": 5.11}}, "SiO₂": {"is": "amorphous SiO₂ with 4.1 OH per nm²", "note": "This is one patch of 1.5 nm² of one glass, whose sites differ from each other and from other patches'. It has strained small rings, and hollows about 5 Å deep.", "slab's_band_edges_from_the_vacuum_eV": {"r²SCAN+rVV10": {"highest_filled": -8.15, "lowest_empty": -1.93}, "HSE06-D3(BJ)": {"highest_filled": -9.09}}}}, "precursor_on_the_clean_surfaces": {"Co(0001)": {"cell": "0.84 nm², 64 atoms before the gas, 3×3 k-points and 510 eV", "whole_molecule": {"held_by": "7 bonds between its Hf and the face's Co and 6 bonds between its Cl and the face's Co", "shortest_distances_Å": {"its Hf to the face's Co": 2.31, "its Cl to the face's Co": 2.52}, "its_most_stretched_bond": "Hf–Cl, by 11%", "bader_charge_of_the_bound_molecule_e": -0.55, "binding_energy_eV": {"r²SCAN+rVV10": -2.2, "rev-vdW-DF2": -1.86, "optB88-vdW": -1.86, "spread": "0.34 eV (15%)"}, "vibrations": "calculated", "desorption": {"log10_prefactor_per_second_at_250_C": 16.7, "log10_rate_constant_per_second": {"r²SCAN+rVV10": [-8.2, -3.4, -0.2], "rev-vdW-DF2": [-4.2, -0.2, 2.5], "optB88-vdW": [-4.2, -0.1, 2.5], "spread": [4.0, 3.3, 2.7]}}}, "fastest_reaction_by_r²SCAN+rVV10_at_250_C": {"equation": "HfCl₄ → HfCl₃* + Cl*", "doubts": ["Some of these results are doubtful; see the notes after them."], "sort": "scission of its Hf–Cl bond", "lengths_at_its_top_Å": {"Hf–Cl, parting": 2.64}, "bader_charge_of_the_gas's_atoms_at_its_end_e": -0.39, "reaction_energy_eV": {"r²SCAN+rVV10": -2.23, "rev-vdW-DF2": -1.85, "optB88-vdW": -1.87, "spread": "0.38 eV (17%)"}, "vibrations": "calculated", "log10_prefactor_per_second_at_250_C": 12.3, "notes_on_the_results": {"doubts": ["By r²SCAN+rVV10 at 250 °C its product mostly falls back, so its rate rests on the assumed further step, and would be higher if that is quicker, as when its parts move apart on the metal or one of them desorbs."]}}}, "SiO₂": {"whole_molecule": {"held_by": "2 bonds between its Hf and the face's O and 2 hydrogen bonds between its Cl and the face's H", "shortest_distances_Å": {"its Hf to the face's O": 2.32, "its Cl to the face's H": 2.36}, "its_most_stretched_bond": "Hf–Cl, by 6%", "bader_charge_of_the_bound_molecule_e": -0.04, "binding_energy_eV": {"r²SCAN+rVV10": -1.32, "rev-vdW-DF2": -1.03, "optB88-vdW": -1.28, "HSE06-D3(BJ)": -1.36, "ωB97M-V": -1.44, "spread": "0.41 eV (31%)"}, "vibrations": "calculated", "desorption": {"log10_prefactor_per_second_at_250_C": 17.4, "log10_rate_constant_per_second": {"r²SCAN+rVV10": [3.0, 5.7, 7.6], "rev-vdW-DF2": [6.4, 8.5, 9.9], "optB88-vdW": [3.5, 6.2, 8.0], "HSE06-D3(BJ)": [2.5, 5.4, 7.3], "ωB97M-V": [1.6, 4.6, 6.7], "spread": [4.8, 3.9, 3.2]}}}, "fastest_reaction_by_r²SCAN+rVV10_at_250_C": {"equation": "O–H* + HfCl₄ → O–HfCl₃* + HCl", "sort": "exchange of its Cl with the face's O–H", "lengths_at_its_top_Å": {"O–H, parting": 1.39, "H–Cl, forming": 1.43, "Hf–O, forming": 2.1}, "reaction_energy_with_the_by_product_in_the_gas_eV": {"r²SCAN+rVV10": -0.56, "rev-vdW-DF2": -0.43, "optB88-vdW": -0.59, "HSE06-D3(BJ)": -0.66, "ωB97M-V": -0.67, "spread": "0.24 eV (43%)"}, "desorption_barrier_of_the_by_product_eV": {"r²SCAN+rVV10": 0.5, "rev-vdW-DF2": 0.4, "optB88-vdW": 0.49, "HSE06-D3(BJ)": 0.43, "ωB97M-V": 0.49, "spread": "0.10 eV (20%)"}, "vibrations": "calculated", "log10_prefactor_per_second_at_250_C": 12.5}}}, "inhibitor_on_the_clean_surfaces": {"Co(0001)": {"cell": "0.84 nm², 64 atoms before the gas, 3×3 k-points and 510 eV", "whole_molecule": {"held_by": "2 bonds between its S and the face's Co", "shortest_distances_Å": {"its S to the face's Co": 2.2}, "bader_charge_of_the_bound_molecule_e": -0.09, "binding_energy_eV": {"r²SCAN+rVV10": -1.6, "rev-vdW-DF2": -1.4, "optB88-vdW": -1.4, "spread": "0.20 eV (13%)"}, "vibrations": "calculated", "desorption": {"log10_prefactor_per_second_at_250_C": 18.0, "log10_rate_constant_per_second": {"r²SCAN+rVV10": [-0.2, 3.3, 5.6], "rev-vdW-DF2": [2.2, 5.2, 7.3], "optB88-vdW": [2.2, 5.2, 7.2], "spread": [2.4, 1.9, 1.7]}}}, "fastest_reaction_by_r²SCAN+rVV10_at_250_C": {"equation": "BuSH → SBu* + H*, by S–H scission", "sort": "scission of its S–H bond", "lengths_at_its_top_Å": {"S–H, parting": 1.42}, "bader_charge_of_the_gas's_atoms_at_its_end_e": -0.77, "vibrations": "calculated", "log10_prefactor_per_second_at_250_C": 12.4}}, "SiO₂": {"whole_molecule": {"held_by": "2 hydrogen bonds between its S and the face's H", "shortest_distances_Å": {"its S to the face's H": 2.17}, "bader_charge_of_the_bound_molecule_e": 0.09, "binding_energy_eV": {"r²SCAN+rVV10": -0.94, "rev-vdW-DF2": -0.9, "optB88-vdW": -1.14, "HSE06-D3(BJ)": -1.03, "ωB97M-V": -0.94, "spread": "0.24 eV (26%)"}, "vibrations": "calculated", "desorption": {"log10_prefactor_per_second_at_250_C": 17.4, "log10_rate_constant_per_second": {"r²SCAN+rVV10": [7.6, 9.5, 10.8], "rev-vdW-DF2": [8.1, 9.9, 11.1], "optB88-vdW": [5.2, 7.5, 9.1], "HSE06-D3(BJ)": [6.5, 8.6, 10.0], "ωB97M-V": [7.6, 9.5, 10.8], "spread": [2.9, 2.4, 2.0]}}}, "fastest_reaction_by_r²SCAN+rVV10_at_250_C": {"equation": "OH* + BuSH → SBu* + H₂O", "sort": "condensation of its S–H with the face's O–H group", "lengths_at_its_top_Å": {"S–H, parting": 1.68, "Si–O, parting": 1.74, "H–O, forming": 1.16, "Si–S, forming": 2.47}, "desorption_barrier_of_the_by_product_eV": {"r²SCAN+rVV10": 0.2, "rev-vdW-DF2": 0.06, "optB88-vdW": 0.13, "HSE06-D3(BJ)": 0.06, "ωB97M-V": 0.17, "spread": "0.14 eV (70%)"}, "vibrations": "calculated", "log10_prefactor_per_second_at_250_C": 11.9}, "other_reactions": [{"equation": "BuSH → SBu* + H*, by S–H scission, opening one of the face's Si–O bonds", "notes_on_the_results": {"doubts": ["At 250 °C its product mostly falls back.", "A path with a saddle 0.12 eV lower was passed over, for its poorer product or its other stages."]}}]}}, "inhibitor_layers": {"Co(0001)": {"form": "a layer of C₄H₉S from BuSH, held by S–Co bonds (BuSH → C₄H₉S* + ½ H₂)", "molecules_in_the_cell": 9, "molecules_per_nm2": 6.1, "height_Å": 7.9, "bonds_to_the_face": {"S–Co": {"for_each_molecule": 2.9, "mean_Å": 2.28}}, "share_of_the_face_hidden_from_above": 0.99, "widest_opening_from_above_Å": 0.3, "widest_opening_with_one_missing_Å": 2.7, "energy_of_adding_the_first_eV": {"r²SCAN+rVV10": -2.1, "rev-vdW-DF2": -1.96, "optB88-vdW": -1.96, "spread": "0.14 eV (7%)"}, "loss_by_heat": {"equation": "C₄H₉S* → C₄H₉* + S*", "doubts": ["Some of these results are doubtful; see the notes after them."], "reaction_energy_eV": {"r²SCAN+rVV10": 0.88, "rev-vdW-DF2": 0.88, "optB88-vdW": 0.83, "spread": "0.05 eV (6%)"}, "vibrations": "calculated and estimated", "log10_rate_of_crossing_its_top_per_molecule_per_second": {"r²SCAN+rVV10": [2.0, 4.1, 5.6], "rev-vdW-DF2": [2.6, 4.6, 6.0], "optB88-vdW": [2.8, 4.8, 6.1], "spread": [0.8, 0.7, 0.5]}, "notes_on_the_results": {"doubts": ["By r²SCAN+rVV10 at 250 °C its product mostly falls back, so its rate of crossing is an upper limit on its decomposing by this path.", "In C₄H₉S* → C₄H₉* + S* nothing was followed to the gas. Its products lie where the path ended, which may be far above their lowest places. So the molecule may decompose nearly as fast as it crosses that top."]}}, "loss_by_H₂O": {"equation": "C₄H₉S* + H₂O → BuSH + OH*", "doubts": ["Some of these results are doubtful; see the notes after them."], "vibrations": "calculated", "notes_on_the_results": {"doubts": ["A stretch of its way has no located saddle, and a higher one may lie there.", "This is of H₂O's binding. No bound state of the whole molecule was found."]}}}, "SiO₂": {"form": "a layer of C₄H₉S from BuSH, held by S–Si bonds, in place of some of the face's OH (BuSH + OH* → C₄H₉S* + H₂O)", "molecules_in_the_cell": 5, "molecules_per_nm2": 3.4, "height_Å": 3.5, "bonds_to_the_face": {"S–Si": {"for_each_molecule": 1.0, "mean_Å": 2.11}}, "share_of_the_face_hidden_from_above": 0.94, "widest_opening_from_above_Å": 1.6, "widest_opening_with_one_missing_Å": 2.4, "face's_protons_left_in_the_cell": {"O–H": 1}, "energy_of_adding_the_first_eV": {"r²SCAN+rVV10": 0.24, "rev-vdW-DF2": 0.19, "optB88-vdW": 0.06, "HSE06-D3(BJ)": 0.06, "ωB97M-V": 0.2, "spread": "0.18 eV (75%)"}, "notes_on_the_results": {"doubts": ["By r²SCAN+rVV10 this form wouldn't be taken up in 100 s at 100 Pa and then stay for a second, between 100 and 300 °C, so the layer may not form.", "At 200 °C, with the inhibitor at 100 Pa and what it gives off at 0.1 Pa, this layer's free energy is about 1.7 eV a cell above that of the clean face, by r²SCAN+rVV10 and a lone molecule's thermal terms. So it would fill only with more of the inhibitor, or less of that gas."]}}}, "precursor_on_a_full_layer": {"Co(0001)": {"note": "These take the layer as given, though r²SCAN+rVV10 doesn't show it to stay at 150 or 250 or 350 °C.", "cell": "1.47 nm², with 238 atoms in the slab and its layer, 2×2 k-points and a cutoff of 510 eV", "whole_molecule": {"held_by": "no bond or hydrogen bond, going by distances", "shortest_distances_Å": {"its Hf to an inhibitor's H": 2.89}, "height_of_its_Hf_above_the_undisturbed_layer's_highest_heavy_atom_Å": 3.6, "bader_charge_of_the_bound_molecule_e": -0.01, "binding_energy_eV": {"r²SCAN+rVV10": -0.31, "rev-vdW-DF2": -0.25, "optB88-vdW": -0.4, "spread": "0.15 eV (48%)"}, "vibrations": "estimated", "desorption": {"log10_rate_constant_per_second": {"r²SCAN+rVV10": ["at once", "at once", "at once"], "rev-vdW-DF2": ["at once", "at once", "at once"], "optB88-vdW": ["at once", "at once", "at once"]}}}}, "SiO₂": "It wasn't calculated, since this layer isn't shown to stay at any of these temperatures, by any of the methods."}, "precursor_on_a_layer_with_one_molecule_missing": {"Co(0001)": {"note": "These take the layer as given, though r²SCAN+rVV10 doesn't show it to stay at 150 or 250 or 350 °C.", "cell": "1.47 nm², with 224 atoms in the slab and its layer, 2×2 k-points and a cutoff of 510 eV", "whole_molecule": {"held_by": "no bond or hydrogen bond, going by distances", "shortest_distances_Å": {"its Hf to an inhibitor's H": 3.46}, "height_of_its_Hf_above_the_undisturbed_layer's_highest_heavy_atom_Å": 1.9, "bader_charge_of_the_bound_molecule_e": 0.0, "binding_energy_eV": {"r²SCAN+rVV10": -0.44, "rev-vdW-DF2": -0.38, "optB88-vdW": -0.59, "spread": "0.21 eV (48%)"}, "vibrations": "estimated", "desorption": {"log10_rate_constant_per_second": {"r²SCAN+rVV10": [12.5, "at once", "at once"], "rev-vdW-DF2": ["at once", "at once", "at once"], "optB88-vdW": [10.8, 11.9, 12.6]}}}}, "SiO₂": "It wasn't calculated, since this layer isn't shown to stay at any of these temperatures, by any of the methods."}, "comparison": {"about": "These are calculated steps on ideal slabs, and no forecast of whether or where a film grows, even where the methods agree. A rule that we built on such steps called 22 of 50 published cases of selective deposition rightly (44%), where always saying “no selectivity” gets 25. What follows comes from the same states as the rates above. The precursor's uptake is how often an empty site gains it for at least a second. Where the bound molecule stays that long, every collision is assumed to count, less any that a calculated saddle before that state turns back. Otherwise it's the collisions times the chance of its likeliest reaction that leaves its central atom there. It has a range where a product can fall back or carry that atom off, or where the whole molecule, if it ignored its neighbours, would fill most sites but leaves within a second, as the further step that uses that state up takes a second or no time. Where r²SCAN+rVV10 has a by-product leave within that second, its calculated exit is the further step, and gives no range. By our own criterion the inhibitor stays where a lone molecule takes the layer's form within 100 s at 100 Pa, and then can't return to the gas within a second. A form that loses an H to a metal, or an acidic one to a bare metallic nitride's N or a metal's adsorbed O (whose hop to the metal is assumed), stays instead unless it's over 0.2 eV uphill in free energy, with that H adsorbed or gone as H₂ at 0.1 Pa, and always where we lack the H's energy. The layer is then taken to be complete, unless heat removes one of its molecules, or takes one over the top of a scission on a metal (other than a β hydrogen's), within a second, which may only thin it, and the precursor then has no rate. Nor has it where a form that wouldn't last crosses such a top, or loses one of two fragments other than H, sooner than it returns to the gas. Otherwise, where no form stays the surface is taken to be clean, though a few molecules may still break there, and where only another form does, whose layer wasn't calculated, the precursor has no rate. A layer is full by our own cut-off on what a further molecule gains, and a missing molecule's site is as it was before the inhibitor came. Further bonds, cross-links and reactions of a molecule's leftover ligands are left out, and only a few sorts of loss were searched. A form that has given off a by-product is assumed not to return, though on a hydroxylated oxide it might, by taking a neighbouring OH's proton.", "the_inhibitor's_fate": {"Co(0001)": {"r²SCAN+rVV10": ["thins or decomposes", "thins or decomposes", "thins or decomposes"], "rev-vdW-DF2": ["thins or decomposes", "thins or decomposes", "thins or decomposes"], "optB88-vdW": ["thins or decomposes", "thins or decomposes", "thins or decomposes"]}, "SiO₂": {"r²SCAN+rVV10": ["reacts too slowly to stay", "reacts too slowly to stay", "reacts too slowly to stay"], "rev-vdW-DF2": ["reacts too slowly to stay", "reacts too slowly to stay", "reacts too slowly to stay"], "optB88-vdW": ["reacts too slowly to stay", "reacts too slowly to stay", "reacts too slowly to stay"], "HSE06-D3(BJ)": ["reacts too slowly to stay", "reacts too slowly to stay", "reacts too slowly to stay"], "ωB97M-V": ["reacts too slowly to stay", "reacts too slowly to stay", "reacts too slowly to stay"]}}, "log10_of_the_precursor's_uptake_on_Co(0001)_over_that_on_SiO₂": {"without the inhibitor": {"r²SCAN+rVV10": [0.0, 0.0, 0.0], "rev-vdW-DF2": [0.1, 0.4, "-1.3 to 1.0"], "optB88-vdW": [0.0, 0.0, "-2.0 to 0.1"], "spread": [0.1, 0.4, 2.0]}}, "at_250_C": {"the inhibitor": "By r²SCAN+rVV10, on Co(0001) the inhibitor thins or decomposes, and on SiO₂ it reacts too slowly to stay. On Co(0001) heat breaks up a better-held molecule of the layer in very roughly 10^-4 s (C₄H₉S* → C₄H₉* + S*, +0.9 eV), though its fragments may rejoin. What that leaves can differ from the calculated gap.", "without the inhibitor": "By r²SCAN+rVV10, on Co(0001) the precursor binds by 2.2 eV and stays, and is assumed to be taken up at every collision, which is an upper limit, as any barrier on its way in is left out. On SiO₂ the precursor is taken up by reacting (O–H* + HfCl₄ → O–HfCl₃* + HCl), at about 10^4 s⁻¹. Its calculated uptake is within tenfold on the two by all 3 methods. It's over 1 s⁻¹ on both by all 3 methods."}}, "run_times": {"about": "Measured hours of all the calculations that this pair draws on, most of which other records share. A card is a GPU.", "programs": ["dft", "dft", "PET-MAD-S 1.6.0", "PET-OMat-S 1.0.0", "simple-dftd3 1.7"], "r²SCAN+rVV10": {"core_hours": 2625.82}, "rev-vdW-DF2": {"core_hours": 229.11}, "optB88-vdW": {"core_hours": 207.95}, "HSE06-D3(BJ)": {"core_hours": 0.25, "card_hours": 0.11}, "ωB97M-V": {"core_hours": 0.73, "card_hours": 0.2}, "searches, and other runs": {"core_hours": 818.87, "card_hours": 0.26}}}